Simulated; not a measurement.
{"formula": "UGeS", "space_group": "P4/nmm", "property": "altermagnetism and spin splitting", "method": {"name": "r²SCAN", "program": "dft", "known_error": "Its classing of a given order agreed with a second analysis for all 137 antiferromagnets in our tests, so it is as sure as the calculated order and structure."}, "notes": ["The values leave out spin–orbit coupling.", "The remaining notes are on the crystal's structure and ground state.", "A partly filled 5f shell has several states in r²SCAN, and a calculation can end in one that is up to 0.1 eV per atom above the lowest, with another gap and another ranking of the magnetic orders. In our tests, r²SCAN's volumes for metals with moments on uranium ran from 4% too small to 7% too large.", "The moments on uranium are the spins alone, without the orbital moment, which opposes the spin and is usually as large or larger. The real moments on uranium, and their order, may be quite different, and in many such metals they vanish.", "DFT can miss strong correlation in the 5f bands of uranium, so the real states at the Fermi level may be quite different.", "r²SCAN can give a metal moments that are too large, or that the real one lacks, and can choose the wrong order."], "values": {"is_altermagnet": false, "largest_spin_moment_within_a_sphere_μB": 2.21}, "measured": ["Measured: ordered moment 1.3 μB (ZrSiS type, for U).", "Measured: ordered moment 1.26 μB (for U, 4 K, neutron powder diffraction)."], "structure": {"origin_choice": 2, "cell": {"a": 3.852, "c": 8.551}, "sites": [["U", "2c", 0.25, 0.25, 0.2881], ["Ge", "2a", 0.75, 0.25, 0], ["S", "2c", 0.25, 0.25, 0.6288]], "relaxed_in": "r²SCAN", "starting_structure": "a calculated one from the Materials Project"}, "ground_state": {"method": "r²SCAN", "program": "dft", "energy_above_hull_meV_per_atom": 0, "magnetic_order": "antiferromagnetic"}, "notes_on_the_results": {"notes": ["In the calculated order, spins are parallel out to 5.45 Å, and opposed in all of the U–U pairs at 5.63 Å and in none at 7.09 Å. The real crystal's pattern can be another.", "It isn't an altermagnet, since a translation takes one spin's atoms to the other's, which makes the two spins' bands the same at every k-point. None of the orders that were searched is one."]}}